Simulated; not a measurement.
{"title": "Selective deposition: Mo(CO)₆ [hexacarbonylmolybdenum] on a layer of the inhibitor BuCCH [1-hexyne] on bare W(110)", "layer": {"each_molecule_binds_by": "BuCCH → C₆H₉* + ½ H₂", "molecules_in_the_full_cell": 8, "molecules_per_nm2": 5.4, "note": "The layer is taken as given here, whether or not it would form and last at a process's temperature."}, "notation": "A star marks what is bound to the surface, and an inhibitor's group is written as its formula in square brackets.", "series": [{"series": "Selective deposition: Mo(CO)₆ [hexacarbonylmolybdenum] on a layer of BuCCH [1-hexyne] on each surface", "what_changes": "the surface"}, {"series": "Selective deposition: each precursor on a layer of BuCCH [1-hexyne] on bare W(110)", "what_changes": "the precursor"}, {"series": "Selective deposition: Mo(CO)₆ [hexacarbonylmolybdenum] on a layer of each inhibitor on bare W(110)", "what_changes": "the inhibitor"}], "method": {"slab": "The slab was cut from the bulk crystal, with 4 atomic layers. The lowest 2 are held at the bulk's places. Its pattern was then repeated in a wider cell. Learned potentials proposed the layer's packing. For this record DFT relaxed all but the 42 held atoms of the slab's 204 (W₈₄C₄₈H₇₂), in a periodic cell of 12.94 by 12.94 Å at 118° (1.48 nm²) that is 32.5 Å high. Those atoms and that height are the full layer's.", "dft": "Plane-wave PAW DFT, with a cutoff of 540 eV (around which the plane waves fade out), a 2×2 mesh of k-points shifted from Γ by 0.5 and 0.5 of a step, Gaussian smearing of 0.2 eV and a dipole correction. Each gas is one molecule in a box, at the same cutoff. Structures were converged on r²SCAN+rVV10's own forces, to 0.05 eV/Å, or at worst 0.1, unless a doubt says otherwise, by our optimiser, in which a learned potential only chooses the next point. Each energy is then a single point with a search for lower electronic states, magnetic ones included. The values in optB88-vdW and rev-vdW-DF2 are such single points on r²SCAN+rVV10's structures, and not those methods' own minima or saddles.", "search": "The structures were proposed by the potential PET-MAD (PET-MAD-S 1.6, learned from r²SCAN without spin), with D3(BJ) added. For binding, the whole precursor was dropped on the layer from up to 26 starts, and the lowest were briefly annealed with the layer. A reaction's own start counts as bound too, unless the potential's way in to it has a hump that would hinder it. A lower start behind such a hump is noted, or listed as a reaction if it binds by over 1.8 eV. Each search's energies count from the lowest, in DFT, of a few forms of the layer alone, among them any lower one that it had itself made. These reactions were searched, unless a note says otherwise: the sort that is fastest on the clean face and up to two others, at the roomiest places that the layer leaves, and the likeliest of a few sorts of attack on the inhibitor. For each, the precursor was lowered into the layer from up to 26 starts, held with its bonds half made, and annealed. The lowest structures were climbed to saddles, or scanned along those bonds. Where the top was low, the precursor was also drawn back out by stages, to look for a higher point on its way in. DFT then converged the best path's top and its products, but didn't follow the path between them. A saddle has a negative curvature in DFT along the reacting bonds, and may have soft unstable motions besides. Where none was reached, the top is a structure that springs held, without the springs' energy, which can lie above or below the true saddle. Where the way in has a top too, the values are for the one whose free energy at 500 K is estimated to be higher, and each rate takes whichever is higher by its own method and temperature. A second learned potential also annealed some of the best structures, and its structure is used where DFT found that clearly lower. A lower pose or path, or another reaction altogether, may exist.", "states": "All of these are r²SCAN+rVV10's, unless a key names another method. An atom's number is its place in the cell, and a bonded neighbour is any atom within about 1.3 times the sum of the covalent radii, which at a saddle can be a mere contact. Energies count from the surface before the step, with any arriving gas far away. The dipole is the whole cell's, and is positive where its positive end is on top. The room above a site is the mean distance to the inhibitors' nearest heavy atom from points 1.5, 3 and 4.5 Å above it, each counted up to 6 Å.", "rates": "Rates are by transition-state theory, from each named method's energies on r²SCAN+rVV10's structures, with a value for each temperature. The spread is the range of the methods' logarithms. rev-vdW-DF2 and optB88-vdW are close kin, so their agreement shows little. Gases are ideal, with their translation, rigid rotation, symmetry number and spin. Estimated vibrations come from a rule of ours, which turns a gas's rigid motions into soft vibrations and is fitted to calculated ones, so their prefactors are only typical ones. On 919 calculated states, most of them outside that fit, it misses the free energy's thermal part by 12% on average (about 13-fold in a rate at 280 °C), and by far more with bulky ligands, so it's shifted to match a like calculated state where there is one. For a bulky precursor that is bonded or reacting on an insulator's layer, that shift instead comes from fits of ours to how tightly its structure is held, made on about 4,000 calculated states. With each face left out in turn, they miss those states' thermal part by 5% on average (about threefold in a rate at 250 °C). They're less sure in the most crowded states, and at a top that is no saddle. On a conductor's layer the same fits are used, and are less sure, since they were made on insulators. They're corrected there by half of their mean miss on the clean face, for that precursor or else for others. Every site is taken to cover 0.2 nm², to match the calculated one, to ignore its neighbours and to trap each molecule that strikes it while it's empty. Desorption follows from that by detailed balance. “At once” marks a constant over kT/h, about 10¹³ s⁻¹, where this theory fails and no spread is given. A reaction's rate is how fast an unreacted site is converted for good, if that were its only reaction. A product can fall back until its by-product leaves, or until a further step uses it up, which is assumed to take a second. Only the time that a site spends unreacted is counted, so a rate can exceed that step's. The rate includes the wait for a molecule, so it can't exceed the collisions, and methods that all reach that limit may still differ on the barrier. Tunnelling, other conformers and a weakly bound molecule's free gliding are left out, so the spread isn't the whole error. These are single steps on an ideal face, and not rates of growth."}, "known_errors": ["This method's transition states missed our check against measurements: r²SCAN+rVV10 put 18 of 19, mostly of small molecules on silicon and metals, lower against the gas than experiments do, and was off by 0.38 eV on average (76% of their mean size, or 3.7 decades in a rate at 250 °C), and rev-vdW-DF2 by 0.30 eV (59%). A second check judged r²SCAN+rVV10's mean errors by pass marks that we fixed beforehand. Its measurements are mostly of small molecules, and its desorptions mostly of weakly bound ones, near 200 K. The 55 free-energy barriers to desorption from metals were 22% off, mostly too high, which passes, but is no better than guessing one value for all (rev-vdW-DF2 was 30% off, mostly too low, and misses). Without Au and Ag r²SCAN+rVV10's error is 32%, which would miss. The 31 on bare oxides and graphite were 18% off, which passes (rev-vdW-DF2 was 29% off, and misses). The 20 prefactors of desorption were 1.5 decades off, mostly too high, which only just passes, but is no better than guessing one value for all. The 16 free-energy barriers to a first reaction on metals were 26% off, mostly too low, which misses (rev-vdW-DF2 was 26% off, mostly too low, and misses). The 14 free-energy barriers to a layer's decomposition on metals were 51% off, mostly too high, which misses, and is no better than guessing one value for all (rev-vdW-DF2 was 50% off, and misses). The worst was four times too high, in a perfect layer that left its fragments no free site, and 3 more layers gave no value. The 10 chances that a precursor reacts at a collision were 4.2 decades off, too high in 8, which misses, and is no better than guessing one value for all (rev-vdW-DF2 was 4.0 decades off, too high in 8, and misses). About half of those references are our estimates from the dose that saturates a face, whereas the calculation is for its best site. The 12 chances that H₂ or CH₄ reacts at a collision with a metal were 1.6 decades off, too high in 12, which passes (rev-vdW-DF2 was 1.0 decades off, too high in 10, and passes). The 43 full layers' densities were 27% off, which misses. On metals the outcome was right for 42 of 43 molecules that react on heating, and 18 of 27 that leave whole, which misses. Another 5 of its slowest cases hadn't ended. No rate was checked for a precursor of Mo, Ru or Hf, on a native oxide, or for any precursor on a layer.", "The layer is one packing in a small periodic cell, on an ideal slab, and a missing molecule repeats in every cell. A real layer has a range of gaps, and boundaries and dirt, and can spread aside to make room. A co-reactant can also change it, as by hydrolysing a silane's remaining ligands. So these numbers don't say whether a real film grows. No barrier in a layer has been checked against a measurement.", "Forty cases on layers were searched again, from another seed and with twice the effort. In r²SCAN+rVV10, 76 bound states moved by 0.06 eV on average (5% of the binding), and three were lower by 0.2 to 0.9 eV. 126 reactions' tops moved by 0.15 eV (13% of their mean distance from the gas's level): 12 were lower by 0.2 to 1.3 eV, and 14 higher by 0.2 to 1.0. So the fastest rate at 250 °C moved over a hundredfold on 17 of 75 faces. Both searches share their potentials and their rules for sites, and can miss the same path.", "Outside the rates, energies are electronic ones, extrapolated to no smearing, with no zero-point, thermal or entropy terms and no spin–orbit coupling. They hold for this slab and coverage, and the slab's size wasn't varied for this case.", "These are calculated steps on ideal slabs, and no forecast of whether or where a film grows, even where the methods agree. A rule that we built on such steps called 22 of 50 published cases of selective deposition rightly (44%), where always saying “no selectivity” gets 25."], "on_the_full_layer": {"the_layer_alone": {"room_above_the_roomiest_site_Å": 2.0, "work_function_eV": 3.54, "dipole_e_Å": 1.23}, "binding": {"value": {"quantity": "adsorption energy of the whole precursor, which is negative where it binds", "eV": {"r²SCAN+rVV10": -0.46, "optB88-vdW": -0.59, "rev-vdW-DF2": -0.33}, "agreement": "The slab's 3 methods with dispersion agree on the sign, and span 0.26 eV, or 57% of r²SCAN+rVV10's value."}, "held_by": "no bond or hydrogen bond, going by distances", "shortest_distances_Å": {"its O to an inhibitor's H": 2.48}, "height_of_its_Mo_above_the_undisturbed_layer's_highest_heavy_atom_Å": 2.4, "bader_charge_of_the_bound_molecule_e": -0.03}, "reactions": [{"sort": "scission of its Mo–CO bond", "equation": "Mo(CO)₆ → Mo(CO)₅* + CO*"}], "not_searched": ["No attack on the inhibitor was searched, since none of the usual sorts suits it and this precursor."], "rates": {"celsius": [150, 250, 350], "gas_pressure_Pa": 10, "log10_collisions_with_a_site_per_second": [4.2, 4.2, 4.1], "the_whole_molecule": {"vibrations": "estimated", "entropy_of_adsorption_J_per_mol_K_at_250_C_and_1_bar": -162, "desorption": {"log10_rate_constant_per_second": {"r²SCAN+rVV10": [12.3, "at once", "at once"], "rev-vdW-DF2": ["at once", "at once", "at once"], "optB88-vdW": [10.7, 11.8, 12.5]}}, "log10_share_of_sites_taken_if_it_did_not_react": {"r²SCAN+rVV10": [-8.1, -9.0, -9.5], "rev-vdW-DF2": [-9.6, -10.1, -10.5], "optB88-vdW": [-6.5, -7.7, -8.4], "spread": [3.1, 2.4, 2.1]}}, "reactions": [{"equation": "Mo(CO)₆ → Mo(CO)₅* + CO*"}]}}, "on_the_layer_with_one_molecule_missing": {"the_layer_alone": {"room_above_the_roomiest_site_Å": 2.0, "work_function_eV": 3.64, "dipole_e_Å": 1.15}, "binding": {"doubts": ["Some of these results are doubtful; see the notes after them."], "value": {"quantity": "adsorption energy of the whole precursor, which is negative where it binds", "eV": {"r²SCAN+rVV10": -0.48, "optB88-vdW": -0.61, "rev-vdW-DF2": -0.34}, "agreement": "The slab's 3 methods with dispersion agree on the sign, and span 0.27 eV, or 56% of r²SCAN+rVV10's value."}, "held_by": "no bond or hydrogen bond, going by distances", "shortest_distances_Å": {"its C to an inhibitor's H": 2.57}, "height_of_its_Mo_above_the_undisturbed_layer's_highest_heavy_atom_Å": 2.0, "bader_charge_of_the_bound_molecule_e": -0.03, "notes": ["optB88-vdW's values are less sure, since the program warned of the bound precursor (density in vacuum).", "rev-vdW-DF2's values are less sure, since the program warned of the bound precursor (density in vacuum)."], "notes_on_the_results": {"doubts": ["The program warned of the electronic state or energy of the bound precursor (density in vacuum)."]}}, "reactions": [{"sort": "scission of its Mo–CO bond", "equation": "Mo(CO)₆ → Mo(CO)₅* + CO*"}], "not_searched": ["No attack on the inhibitor was searched, since none of the usual sorts suits it and this precursor."], "rates": {"celsius": [150, 250, 350], "gas_pressure_Pa": 10, "log10_collisions_with_a_site_per_second": [4.2, 4.2, 4.1], "the_whole_molecule": {"vibrations": "estimated", "entropy_of_adsorption_J_per_mol_K_at_250_C_and_1_bar": -162, "desorption": {"log10_prefactor_per_second_at_250_C": 16.4, "arrhenius_activation_energy_eV_at_250_C": {"r²SCAN+rVV10": 0.37, "optB88-vdW": 0.49}, "log10_rate_constant_per_second": {"r²SCAN+rVV10": [12.0, 12.9, "at once"], "rev-vdW-DF2": ["at once", "at once", "at once"], "optB88-vdW": [10.5, 11.7, 12.4]}}, "log10_share_of_sites_taken_if_it_did_not_react": {"r²SCAN+rVV10": [-7.8, -8.7, -9.3], "rev-vdW-DF2": [-9.5, -10.1, -10.5], "optB88-vdW": [-6.3, -7.5, -8.3], "spread": [3.2, 2.6, 2.2]}}, "reactions": [{"equation": "Mo(CO)₆ → Mo(CO)₅* + CO*"}]}}, "run_times": ["annealing of the layer with the learned potential PET-MAD and D3(BJ), 2 runs (189 to 204 atoms): 405 to 495 s each on 16 vCPUs (Intel Xeon).", "search for the precursor's poses on the layer with the learned potential PET-MAD and D3(BJ), 2 runs (202 to 217 atoms): 1,320 to 1,442 s each on 16 vCPUs (AMD EPYC).", "search for the precursor's reaction in the layer with the learned potential PET-MAD and D3(BJ), 2 runs (202 to 217 atoms): 2,326 to 3,813 s each on 16 vCPUs (AMD EPYC, Intel Xeon).", "r²SCAN+rVV10 relaxation of a molecule in the DFT code, with the learned potential PET-MAD choosing the steps (13 atoms): 85 s on 8 vCPUs (AMD EPYC).", "r²SCAN+rVV10 single point of a molecule in the DFT code, with a search for lower electronic states (13 atoms): 46 s on 8 vCPUs (AMD EPYC).", "r²SCAN+rVV10 relaxation, with the learned potential PET-MAD choosing the steps, 6 runs (189 to 217 atoms): 64 to 614 s each on 16 vCPUs (AMD EPYC, Intel Xeon).", "anneals by molecular dynamics, and relaxations with a learned potential, and not DFT, 2 runs (202 to 217 atoms): 179 to 210 s each on one shared H100.", "r²SCAN+rVV10 single point, with a search for lower electronic states, 6 runs (189 to 217 atoms): 1,209 to 2,999 s each on 16 vCPUs (AMD EPYC, Intel Xeon).", "r²SCAN+rVV10 held relaxation, with the learned potential PET-MAD choosing the steps, 2 runs (202 to 217 atoms): 623 to 1,678 s each on 16 vCPUs (AMD EPYC, Intel Xeon).", "rev-vdW-DF2 single point, with a search for lower electronic states, 6 runs (189 to 217 atoms): 662 to 2,279 s each on 16 vCPUs (AMD EPYC, Intel Xeon).", "optB88-vdW single point, with a search for lower electronic states, 6 runs (189 to 217 atoms): 637 to 2,056 s each on 16 vCPUs (AMD EPYC, Intel Xeon).", "rev-vdW-DF2 single point of a molecule in the DFT code, with a search for lower electronic states (13 atoms): 25 s on 8 vCPUs (AMD EPYC).", "optB88-vdW single point of a molecule in the DFT code, with a search for lower electronic states (13 atoms): 25 s on 8 vCPUs (AMD EPYC)."]}